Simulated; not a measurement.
{"title": "First ligand exchange, on hydroxylated β-Ga₂O₃(010), with 5.8 terminal OH and 5.8 bridging OH per nm²: ZnEt₂ binds at O–H and loses Et as C₂H₆", "sort": "first ligand exchange", "process": "Steps of this sort occur in a precursor's half-cycle of atomic layer deposition. These molecules and this surface are one of many combinations that were calculated for comparison, and need not be a working process.", "equation": "O–H* + ZnEt₂ → O–ZnEt* + C₂H₆", "notation": "A star marks what is bound to the surface. Et is ethyl.", "surface": "hydroxylated β-Ga₂O₃(010), with 5.8 terminal OH and 5.8 bridging OH per nm²", "molecules": ["ZnEt₂, diethylzinc (DEZ)", "C₂H₆, ethane"], "series": [{"series": "on several surfaces: ZnEt₂ binds at X–H and loses Et as C₂H₆", "what_changes": "the surface", "here": "hydroxylated β-Ga₂O₃(010), with 5.8 terminal OH and 5.8 bridging OH per nm²"}], "method": {"slab": "The slab was cut from the bulk crystal, with 6 planes, of which the lowest 2 are held. Water was split on it, at places that were sought with the learned potential PET-MAD and ranked in r²SCAN+rVV10. Its back has the same ending, which is held too. The cell has r²SCAN+rVV10's own lattice constants. For this record DFT relaxed all but the 64 held atoms of the slab's 168 (Ga₄₈H₃₂O₈₈), in a periodic cell of 11.59 by 12.21 Å at 104° (1.37 nm²) that is 30 Å high. Any DFT that went into making the slab beforehand, as for its lattice constants, was done in our DFT code, another plane-wave PAW code.", "dft": "Plane-wave PAW DFT in VASP 6.6.1, with a cutoff of 500 eV, the Γ point alone, Gaussian smearing of 0.01 eV and a dipole correction. Each gas is one molecule in a box, at the same cutoff. The PAW datasets are VASP's C_GW_new, Ga_d, H_GW, O_GW_new and Zn_GW, whose projectors are applied in real space on slabs. Structures were converged on r²SCAN+rVV10's own forces, to 0.03 eV/Å unless a doubt says otherwise, by our optimiser, in which a learned potential only chooses the next point. Each energy is then a single point from a fresh start, with its total moment held at a whole number. Where a closed shell on a slab had orbitals that polarise easily, or a narrow gap, a start with opposed moments was tried too, and a triplet if that won, if the gap was narrow or, in r²SCAN+rVV10, if one atom had filled and empty levels close together. A molecule with a small gap was tried at other total moments. Other methods began from r²SCAN+rVV10's moments, and on a slab kept an open shell's total. The lowest state is given, and that search can miss a lower one. The values in HSE06-D3(BJ), rev-vdW-DF2 and RPBE are such single points on r²SCAN+rVV10's structures, and not those methods' own minima or saddles. RPBE has no dispersion term, so can put a state that dispersion binds, as it does a large adsorbed molecule, far too high. The values on a finer k-mesh are single points on the same structures. Short launches in RPBE start each run, seed its spins, and print the charges of r²SCAN+rVV10's orbitals, which they then hold still. Their energies and forces, of which VASP can warn, aren't used.", "search": "Paths were searched with the potential PET-MAD (PET-MAD-S 1.6, learned from r²SCAN without spin), with D3(BJ) added. From 32 choices of reacting atoms it relaxed 272 poses with the bonds half made, tried to climb from 33 of them to saddles, and drove the bonds from 20 other starts, and found 42 paths, repeats included. The choices were of these sorts: at an OH bonded to one Ga, with that group's own hydrogen; at an OH bonded to one Ga, with the proton of a neighbour, an OH bonded to one Ga; at an OH bonded to one Ga, with the proton of a neighbour, an OH bonded to two Ga; at an OH bonded to two Ga, with that group's own hydrogen, from a start that also touches an OH bonded to one Ga; at an OH bonded to one Ga, with that group's own hydrogen, from a start that also touches an OH bonded to two Ga. A second learned potential made 192 further searches for saddles and relaxed 200 poses of the adsorbed gas. 7 of the lowest paths were then tried in DFT. The record gives one that runs downhill from the gas if there is one, and otherwise the lowest, preferring those without side reactions. Each saddle has a negative curvature in DFT, and was followed down on both sides. A lower path, or another reaction altogether, may exist. Any barrier between the gas and the path's start wasn't searched for in DFT.", "zero_point_terms": "They are harmonic, from the vibrations of 18 atoms at and around the reacting bonds, with all the others held. Each is for r²SCAN+rVV10's own states, and needn't suit a method whose value is between others. None is given for a value whose free molecule isn't wholly among those atoms. DFT's are from central differences of 0.03 Å, which soften the turning of an X–H, so that a free H₂'s or HF's reads up to about 200i cm⁻¹. "}, "known_errors": ["This sort of step missed our check against measurements. Against 4 measured apparent activation energies, of silanes with silica's OH and of water with Al–CH₃, with zero-point terms added, r²SCAN+rVV10 was off by 0.27 eV on average (31% of their mean size), and too low in 2. On the same structures the error was 0.26 eV (30%) in HSE06-D3(BJ), 0.28 eV (33%) in rev-vdW-DF2, 0.48 eV (56%) in RPBE. Of 5 differences over 0.3 eV between those cases, r²SCAN+rVV10 had the right sign in 3, and was off by 0.45 eV (55%) on average. One reference was measured in supercritical CO₂, and one is our slope through two measured rates. No barrier of a metal precursor, or on a nitride, was checked. As a rough test of energies, one molecule's ligand exchanges in r²SCAN+rVV10 released this share of a whole cycle's measured heat, which includes the film's condensation: 72% for Al₂O₃. These checks, and any counts of repeated searches, are from calculations in our DFT code, another code. On our DFT code's structures for 81 cases, VASP's barriers and energies differed from that code's by a mean 0.016 eV in r²SCAN+rVV10 (1.4% of their mean size), by 0.009 eV or less in HSE06-D3(BJ) and RPBE (under 1%), and by 0.031 eV in rev-vdW-DF2 (3%). In the 38 quickest of 64 cases that were repeated whole, r²SCAN+rVV10's values differed by a median 0.013 eV (1%). But three of those searches ended with another path or site, and had values up to fourfold, or 1.5 eV, apart.", "In 97 random steps of this kind, searched with one potential, a second search with twice the tries found a path more than 0.1 eV lower, or one with no barrier, in 16, where barriers averaged 0.9 eV. Three slower ones hadn't ended, and neither search can find a mechanism that wasn't among its routes.", "In our DFT code, a finer k-mesh moved barriers and reaction energies by under 0.01 eV on average (under 1%), and by 0.17 eV at most.", "Energies are electronic ones, extrapolated to no smearing, with no zero-point, thermal or entropy terms and no spin–orbit coupling. They hold for this slab and coverage, and the slab's size wasn't varied for this case."], "reacting_bonds": {"site_and_mechanism": "at an OH bonded to two Ga, with that group's own hydrogen, from a start that also touches an OH bonded to one Ga", "bonds_to_form": ["H147–C171", "Zn169–O135"], "bonds_to_break": ["O135–H147", "Zn169–C171"], "pairs_that_the_search_drew_together": ["Zn169–O153"]}, "outcome": "One saddle was found on the path.", "values": [{"quantity": "barrier", "definition": "The energy of the saddle less that of the adsorbed complex. The path itself starts 0.09 eV above the latter, and no barrier between those two was calculated.", "eV": {"r²SCAN+rVV10": 0.36, "HSE06-D3(BJ)": 0.4, "rev-vdW-DF2": 0.4, "RPBE": 0.39, "r²SCAN+rVV10 on a finer k-mesh": 0.35}, "agreement": "The slab's 3 methods with dispersion span 0.04 eV, or 11% of r²SCAN+rVV10's value.", "zero_point_term_to_add_eV": {"r²SCAN+rVV10": -0.13}}, {"quantity": "saddle's energy from the gas", "definition": "The energy of the saddle less that of the reactants apart. It's negative where the saddle lies below the gas's level.", "eV": {"r²SCAN+rVV10": -0.68, "HSE06-D3(BJ)": -0.52, "rev-vdW-DF2": -0.33, "RPBE": 0.86, "r²SCAN+rVV10 on a finer k-mesh": -0.67}, "agreement": "The slab's 3 methods with dispersion agree on the sign, and span 0.35 eV, or 51% of r²SCAN+rVV10's value. RPBE, without dispersion, has the opposite sign to r²SCAN+rVV10."}, {"quantity": "reverse barrier", "definition": "The energy of the saddle less that of the path's end.", "eV": {"r²SCAN+rVV10": 1.84, "HSE06-D3(BJ)": 1.9, "rev-vdW-DF2": 1.77, "RPBE": 1.95, "r²SCAN+rVV10 on a finer k-mesh": 1.84}, "agreement": "The slab's 3 methods with dispersion span 0.13 eV, or 7% of r²SCAN+rVV10's value.", "zero_point_term_to_add_eV": {"r²SCAN+rVV10": -0.15}}, {"quantity": "largest rise", "definition": "Each method's own largest rise from one state to a later one, between the reactants and the products, among the states that it calculated. In r²SCAN+rVV10 it's from the path's end to the products apart.", "eV": {"r²SCAN+rVV10": 0.37, "HSE06-D3(BJ)": 0.4, "rev-vdW-DF2": 0.4, "RPBE": 0.86, "r²SCAN+rVV10 on a finer k-mesh": 0.37}, "agreement": "The slab's 3 methods with dispersion span 0.03 eV, or 8% of r²SCAN+rVV10's value.", "zero_point_term_to_add_eV": {"r²SCAN+rVV10": -0.04}}, {"quantity": "adsorption energy", "definition": "The energy of the adsorbed complex less that of the reactants apart. It's negative where the gas binds, before it reacts. Places near the reacting sites were searched, and DFT also began from the lowest pose of a separate search over the whole face.", "eV": {"r²SCAN+rVV10": -1.03, "HSE06-D3(BJ)": -0.92, "rev-vdW-DF2": -0.74, "RPBE": 0.47, "r²SCAN+rVV10 on a finer k-mesh": -1.03}, "agreement": "The slab's 3 methods with dispersion agree on the sign, and span 0.29 eV, or 28% of r²SCAN+rVV10's value. RPBE, without dispersion, has the opposite sign to r²SCAN+rVV10."}, {"quantity": "reaction energy", "definition": "The energy of the products apart less that of the reactants apart. It's negative where the step releases energy. The surface after was relaxed from this path's end, and may not be in its lowest form.", "eV": {"r²SCAN+rVV10": -2.15, "HSE06-D3(BJ)": -2.1, "rev-vdW-DF2": -1.84, "RPBE": -1.42, "r²SCAN+rVV10 on a finer k-mesh": -2.15}, "agreement": "The slab's 3 methods with dispersion agree on the sign, and span 0.31 eV, or 14% of r²SCAN+rVV10's value. RPBE, without dispersion, has the same sign as r²SCAN+rVV10."}, {"quantity": "reaction energy to the lowest product found", "definition": "The same equation's energy, to the lowest product of a separate search over sites and conformers, which a learned potential proposed and DFT relaxed. No path to that product was calculated. This case's series take this value. Its route or site, before it relaxed: at an OH bonded to two Ga, with that group's own hydrogen, from a start that also touches an OH bonded to one Ga. In it O135 is bonded to Ga109, Ga127 and Zn169; O155 is bonded to H161, Ga127 and Zn169; Zn169 is bonded to C178, O135, O153 and O155. It's the lower of the two in r²SCAN+rVV10, but in RPBE the product of the plain reaction energy lies lower.", "eV": {"r²SCAN+rVV10": -2.23, "HSE06-D3(BJ)": -2.17, "rev-vdW-DF2": -1.9, "RPBE": -1.36, "r²SCAN+rVV10 on a finer k-mesh": -2.23}, "agreement": "The slab's 3 methods with dispersion agree on the sign, and span 0.33 eV, or 15% of r²SCAN+rVV10's value. RPBE, without dispersion, has the same sign as r²SCAN+rVV10."}, {"quantity": "reaction energy before anything leaves", "definition": "The energy of the path's end less that of the reactants apart.", "eV": {"r²SCAN+rVV10": -2.52, "HSE06-D3(BJ)": -2.42, "rev-vdW-DF2": -2.1, "RPBE": -1.09, "r²SCAN+rVV10 on a finer k-mesh": -2.52}, "agreement": "The slab's 3 methods with dispersion agree on the sign, and span 0.42 eV, or 17% of r²SCAN+rVV10's value. RPBE, without dispersion, has the same sign as r²SCAN+rVV10."}, {"quantity": "desorption energy of what leaves", "definition": "The energy of the products apart less that of the path's end. It includes the surface's relaxation afterwards, and no barrier to it was searched for.", "eV": {"r²SCAN+rVV10": 0.37, "HSE06-D3(BJ)": 0.32, "rev-vdW-DF2": 0.27, "RPBE": -0.33, "r²SCAN+rVV10 on a finer k-mesh": 0.37}, "agreement": "The slab's 3 methods with dispersion agree on the sign, and span 0.10 eV, or 27% of r²SCAN+rVV10's value. RPBE, without dispersion, has the opposite sign to r²SCAN+rVV10.", "zero_point_term_to_add_eV": {"r²SCAN+rVV10": -0.04}}], "rate_constants": {"about": "log₁₀ of rates in s⁻¹ over one saddle at one site, by harmonic transition-state theory. Each takes its method's energies, and r²SCAN+rVV10's quantum vibrations of the atoms that the zero-point terms cover, with those under 50 cm⁻¹ raised to that. The spread is that of the methods with dispersion. It isn't the whole error, since tunnelling, other paths, anharmonic motion and the other atoms' entropy are left out. None is given where a barrier is too low for the theory, or from a molecule that the method binds by under 3kT. They haven't been checked against measurements, and aren't rates of growth or etching.", "tables": [{"of": "From the adsorbed complex over the saddle. The molecule can desorb instead, so this doesn't rank gases by how readily they react.", "rates": [{"celsius": 100, "log10_per_second": {"r²SCAN+rVV10": 9.5, "HSE06-D3(BJ)": 8.9, "rev-vdW-DF2": 8.8, "RPBE": null}, "spread_in_decades": 0.7}, {"celsius": 200, "log10_per_second": {"r²SCAN+rVV10": 10.2, "HSE06-D3(BJ)": 9.8, "rev-vdW-DF2": 9.7, "RPBE": null}, "spread_in_decades": 0.5}, {"celsius": 300, "log10_per_second": {"r²SCAN+rVV10": 10.7, "HSE06-D3(BJ)": 10.3, "rev-vdW-DF2": 10.2, "RPBE": null}, "spread_in_decades": 0.5}, {"celsius": 400, "log10_per_second": {"r²SCAN+rVV10": 11.0, "HSE06-D3(BJ)": 10.7, "rev-vdW-DF2": 10.6, "RPBE": null}, "spread_in_decades": 0.4}]}, {"of": "Backwards from the path's end over the saddle. The molecule can desorb instead, so this doesn't rank gases by how readily they react.", "rates": [{"celsius": 100, "log10_per_second": {"r²SCAN+rVV10": -10.9, "HSE06-D3(BJ)": -11.8, "rev-vdW-DF2": -10.0, "RPBE": null}, "spread_in_decades": 1.8}, {"celsius": 200, "log10_per_second": {"r²SCAN+rVV10": -6.1, "HSE06-D3(BJ)": -6.8, "rev-vdW-DF2": -5.4, "RPBE": null}, "spread_in_decades": 1.4}, {"celsius": 300, "log10_per_second": {"r²SCAN+rVV10": -3.0, "HSE06-D3(BJ)": -3.5, "rev-vdW-DF2": -2.4, "RPBE": null}, "spread_in_decades": 1.1}, {"celsius": 400, "log10_per_second": {"r²SCAN+rVV10": -0.8, "HSE06-D3(BJ)": -1.2, "rev-vdW-DF2": -0.2, "RPBE": null}, "spread_in_decades": 1.0}]}]}, "notes": ["HSE06-D3(BJ)'s exact exchange is on VASP's coarser grid (PRECFOCK = Fast). "], "states": {"about": "All of these are r²SCAN+rVV10's, unless a key names another method. An atom's number is its place in the cell, and a bonded neighbour is any atom within about 1.3 times the sum of the covalent radii, which at a saddle can be a mere contact. Energies count from the surface before the step, with any arriving gas far away. An imaginary wavenumber is from DFT's curvature along a direction that the optimiser's model gave, so its size is roughly a lower limit. Stiff vibrations are the harmonic ones above 1300 cm⁻¹, of the atoms around the reacting bonds alone. A slab's gap and edges are those of the whole thin slab at its k-points, surface states and underside included, so they aren't the material's own. Where a molecule has no bound empty level, its LUMO is a state of its box. The dipole is the whole cell's, and is positive where its positive end is on top. Bader's charges are from VASP's smooth valence density, in basins that critic2 found, and in tests lay up to 0.23 e from those of our DFT code (about 6% of Si's, and 10% of H's). ", "in_order": [{"state": "the surface before the step", "is": "a minimum", "lengths_Å": {"O135–H147": 0.99}, "stiff_vibrations_per_cm": [3259, 3826], "bonded_neighbours_Å": {"O135": "H147 0.99, Ga109 1.86, Ga127 1.94", "H147": "O135 0.99", "O153": "H167 0.96, Ga125 1.90"}, "bader_charges_e": {"O135": -1.3, "H147": 0.67, "O153": -1.32}, "gap_eV": {"r²SCAN+rVV10": 3.4, "HSE06-D3(BJ)": 4.62}, "band_edges_from_the_vacuum_eV": {"r²SCAN+rVV10": {"highest_filled": -6.92, "lowest_empty": -3.52}, "HSE06-D3(BJ)": {"highest_filled": -7.79, "lowest_empty": -3.17}}, "dipole_e_Å": -0.05}, {"state": "the arriving gas", "is": "a molecule of ZnC₄H₁₀", "lengths_Å": {"Zn169–C171": 1.93}, "bonded_neighbours_Å": {"Zn169": "C171 1.93, C178 1.93", "C171": "H175 1.10, H176 1.10, C170 1.53, Zn169 1.93"}, "bader_charges_e": {"Zn169": 0.74, "C171": -0.27}, "homo_lumo_gap_eV": {"r²SCAN+rVV10": 5.14, "HSE06-D3(BJ)": 5.56}}, {"state": "the adsorbed complex", "is": "a minimum off the path, the lowest that was found with the gas whole, which may lie at another site", "energy_eV": -1.03, "lengths_Å": {"Zn169–C171": 1.98, "Zn169–O155": 2.4, "Zn169–O153": 2.4}, "bonded_neighbours_Å": {"O153": "H167 0.96, Ga125 1.87", "O155": "H161 0.96, Ga127 1.87", "Zn169": "C178 1.97, C171 1.98", "C171": "H176 1.10, H175 1.10, C170 1.53, Zn169 1.98"}, "bader_charges_e": {"O153": -1.29, "O155": -1.29, "Zn169": 0.86, "C171": -0.26, "sum over the atoms from the gas": -0.02}, "gap_eV": {"r²SCAN+rVV10": 1.44, "HSE06-D3(BJ)": 2.29}, "dipole_e_Å": -0.41}, {"state": "the path's start", "is": "a minimum", "energy_eV": -0.94, "lengths_Å": {"H147–C171": 2.11, "Zn169–O135": 3.26, "O135–H147": 0.98, "Zn169–C171": 2.0, "Zn169–O153": 2.25}}, {"state": "the saddle", "is": "a saddle", "energy_eV": -0.68, "lengths_Å": {"H147–C171": 1.46, "Zn169–O135": 2.98, "O135–H147": 1.21, "Zn169–C171": 2.11, "Zn169–O153": 2.12}, "angles_deg": {"O135–H147–C171": 162, "Zn169–C171–H147": 70, "H147–O135–Zn169": 35, "C171–Zn169–O135": 60}, "imaginary_wavenumber_per_cm": 988, "bonded_neighbours_Å": {"O135": "H147 1.21, Ga109 1.83, Ga127 1.89", "H147": "O135 1.21", "O153": "H167 0.96, Ga125 1.86, Zn169 2.12", "Zn169": "C178 1.96, C171 2.11, O153 2.12, O155 2.19", "C171": "H176 1.10, H175 1.10, C170 1.53, Zn169 2.11"}, "bader_charges_e": {"O135": -1.27, "H147": 0.49, "O153": -1.28, "Zn169": 1.0, "C171": -0.34}, "gap_eV": {"r²SCAN+rVV10": 1.91, "HSE06-D3(BJ)": 2.79}, "dipole_e_Å": -0.17, "other_bonds_since_the_reactants": "O155–Zn169 formed"}, {"state": "the path's end", "is": "a minimum", "energy_eV": -2.52, "lengths_Å": {"H147–C171": 1.09, "Zn169–O135": 1.95, "O135–H147": 5.75, "Zn169–C171": 5.0, "Zn169–O153": 2.08}, "bonded_neighbours_Å": {"O135": "Ga109 1.80, Ga127 1.88, Zn169 1.95", "H147": "C171 1.09", "O153": "H167 0.96, Ga125 1.88, Zn169 2.08", "Zn169": "O135 1.95, O153 2.08, O155 2.20, C178 1.96", "C171": "H175 1.09, H147 1.09, H176 1.10, C170 1.52"}, "bader_charges_e": {"O135": -1.28, "H147": 0.0, "O153": -1.28, "Zn169": 1.07, "C171": -0.01}, "gap_eV": {"r²SCAN+rVV10": 2.3, "HSE06-D3(BJ)": 3.22}, "dipole_e_Å": -0.06, "other_bonds_since_the_reactants": "O155–Zn169 formed"}, {"state": "the surface after the step", "is": "a minimum", "lengths_Å": {"Zn169–O135": 1.95, "Zn169–O153": 2.08}, "stiff_vibrations_per_cm": [1440, 2950, 3013, 3799], "bonded_neighbours_Å": {"O135": "Ga109 1.80, Ga127 1.88, Zn169 1.95", "O153": "H167 0.96, Ga125 1.88, Zn169 2.08", "Zn169": "O135 1.95, O153 2.08, O155 2.19, C178 1.96"}, "bader_charges_e": {"O135": -1.29, "O153": -1.28, "Zn169": 1.07}, "gap_eV": {"r²SCAN+rVV10": 2.28, "HSE06-D3(BJ)": 3.2}, "band_edges_from_the_vacuum_eV": {"r²SCAN+rVV10": {"highest_filled": -5.86, "lowest_empty": -3.58}, "HSE06-D3(BJ)": {"highest_filled": -6.44, "lowest_empty": -3.24}}, "dipole_e_Å": -0.11, "other_bonds_since_the_reactants": "O155–Zn169 formed"}, {"state": "the leaving gas", "is": "a molecule of C₂H₆", "lengths_Å": {"H147–C171": 1.09}, "bonded_neighbours_Å": {"H147": "C171 1.09", "C171": "H176 1.09, H175 1.09, H147 1.09, C170 1.52"}, "bader_charges_e": {"H147": -0.06, "C171": 0.2}, "homo_lumo_gap_eV": {"r²SCAN+rVV10": 8.32, "HSE06-D3(BJ)": 8.73}}]}, "structures": {"about": "Positions in Å of the reacting groups and the atoms that hold them, with the vacuum along +z. The slab is periodic in its plane, so two bonded atoms may be printed a cell apart. The minima and saddles are r²SCAN+rVV10's.", "the path's start": "Ga109 5.85 4.85 14.14; Ga125 3.12 4.01 15.58; Ga127 5.52 7.87 15.55; O135 5.87 5.97 15.61; H147 5.97 5.59 16.51; O153 3.83 4.13 17.29; O155 4.54 7.51 17.10; H167 3.69 3.32 17.79; Zn169 4.71 5.69 18.65; C170 7.56 6.40 18.72; C171 6.64 5.20 18.47; H172 8.63 6.15 18.78; H173 7.47 7.16 17.94; H174 7.30 6.90 19.66; H175 6.76 4.47 19.29; H176 6.98 4.63 17.59; C177 1.88 6.52 18.86; C178 3.14 6.24 19.68; H179 1.60 5.66 18.24; H180 1.00 6.76 19.48; H181 2.01 7.36 18.17; H182 3.38 7.12 20.29; H183 2.92 5.45 20.41", "the saddle": "Ga109 5.86 4.92 14.22; Ga125 3.12 4.02 15.56; Ga127 5.51 7.82 15.55; O135 5.86 5.97 15.72; H147 6.03 5.64 16.86; O153 3.80 4.17 17.29; O155 4.40 7.53 17.08; H167 3.57 3.41 17.85; Zn169 4.59 5.80 18.40; C170 7.44 6.64 18.56; C171 6.65 5.39 18.17; H172 8.46 6.42 18.92; H173 7.55 7.32 17.71; H174 6.93 7.20 19.34; H175 6.45 4.78 19.06; H176 7.25 4.70 17.56; C177 1.90 6.55 19.14; C178 3.26 6.23 19.78; H179 1.54 5.73 18.51; H180 1.12 6.76 19.88; H181 1.95 7.44 18.49; H182 3.59 7.07 20.40; H183 3.14 5.38 20.47", "the path's end": "Ga109 5.87 4.90 14.15; Ga125 3.17 4.03 15.56; Ga127 5.55 7.79 15.53; O135 5.88 5.95 15.61; H147 9.18 8.28 19.72; O153 4.02 4.24 17.23; O155 4.64 7.38 17.18; H167 4.04 3.44 17.77; Zn169 5.67 5.47 17.49; C170 7.28 8.58 18.70; C171 8.51 9.10 19.43; H172 6.62 9.40 18.39; H173 7.55 8.02 17.80; H174 6.70 7.89 19.33; H175 8.23 9.63 20.34; H176 9.08 9.80 18.81; C177 6.46 4.84 20.28; C178 6.97 4.89 18.84; H179 5.61 4.17 20.38; H180 7.23 4.49 20.98; H181 6.13 5.82 20.63; H182 7.85 5.56 18.77; H183 7.33 3.90 18.54"}, "run_times": ["search for the step's paths with the learned potential PET-MAD and D3(BJ) (183 atoms): 8,184 s on 16 vCPUs (AMD EPYC).", "first guesses at the step's saddles with the learned potential PET-MAD and D3(BJ) (183 atoms): 707 s on 16 vCPUs (AMD EPYC).", "searches for saddles and their ends with a learned potential, and not DFT, 3 runs (183 atoms): 33 to 196 s each on one shared H100.", "turning groups about their bonds, with no energies: 3 s on 4 vCPUs (Intel Xeon).", "relaxations with a learned potential, and not DFT, 2 runs (175 to 183 atoms): 31 to 56 s each on one shared H100.", "checks of the proposed structures with the learned potential PET-MAD and D3(BJ), 2 runs (183 atoms): 63 to 313 s each on 8 vCPUs (AMD EPYC, Intel Xeon).", "r²SCAN+rVV10 relaxation in VASP, with the learned potential PET-MAD choosing the steps, 11 runs (168 to 183 atoms): 1,170 to 2,959 s each on 32 vCPUs (AMD EPYC).", "r²SCAN+rVV10 single point in VASP, after a rough start in RPBE, 20 runs (168 to 183 atoms): 730 to 2,113 s each on 32 vCPUs (AMD EPYC, Intel Xeon).", "r²SCAN+rVV10 relaxation of a molecule in VASP, with the learned potential PET-MAD choosing the steps, 5 runs (8 to 15 atoms): 125 to 7,446 s each on 8 vCPUs (AMD EPYC).", "r²SCAN+rVV10 single point of a molecule in VASP, after a rough start in RPBE, 5 runs (8 to 15 atoms): 58 to 295 s each on 8 vCPUs (AMD EPYC).", "r²SCAN+rVV10 search for saddles and their ends in VASP, with the learned potential PET-MAD choosing the steps (183 atoms): 22,401 s on 32 vCPUs (AMD EPYC).", "search for the lowest product with the learned potential PET-MAD and D3(BJ) (183 atoms): 1,101 s on 16 vCPUs (AMD EPYC).", "rev-vdW-DF2 single point in VASP, after a rough start in RPBE, 6 runs (168 to 183 atoms): 662 to 1,543 s each on 16 vCPUs (AMD EPYC, Intel Xeon).", "RPBE single point in VASP, after a rough start in RPBE, 6 runs (168 to 183 atoms): 597 to 1,374 s each on 16 vCPUs (AMD EPYC, Intel Xeon).", "HSE06-D3(BJ) single point in VASP, after a rough start in RPBE, 6 runs (168 to 183 atoms): 1,479 to 2,714 s each on 32 vCPUs (AMD EPYC).", "rev-vdW-DF2 single point of a molecule in VASP, after a rough start in RPBE, 2 runs (8 to 15 atoms): 51 to 184 s each on 8 vCPUs (AMD EPYC).", "RPBE single point of a molecule in VASP, after a rough start in RPBE, 2 runs (8 to 15 atoms): 27 to 129 s each on 8 vCPUs (AMD EPYC).", "HSE06-D3(BJ) single point of a molecule in VASP, after a rough start in RPBE, 2 runs (8 to 15 atoms): 34 to 168 s each on 8 vCPUs (AMD EPYC, Intel Xeon).", "r²SCAN+rVV10 force constants by finite differences in VASP, 5 runs (168 to 183 atoms): 10,395 to 51,524 s each on 32 vCPUs (AMD EPYC, Intel Xeon).", "r²SCAN+rVV10 force constants by finite differences in VASP, 2 runs (8 to 15 atoms): 1,112 to 5,890 s each on 8 vCPUs (AMD EPYC, Intel Xeon)."]}